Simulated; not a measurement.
{"material": "Ti₂Pd₃ on BAs(001)", "family": "metallic compounds on III–V and II–VI semiconductors", "design": {"semiconductor": "BAs", "face": "(001)", "contact": "Ti2Pd3"}, "name": "Ti₂Pd₃ on BAs(001)", "semiconductor": "BAs", "semiconductor_face": "(001)", "contact": "Ti2Pd3", "contact_structure": "relaxed from COD 1522188", "contact_space_group": "Cmcm", "spin": "none, so any magnetic order is left out", "terminating_element": null, "segregated_element": null, "method": "Periodic cells of alternating semiconductor and contact, each with two interfaces and its own orientation of the contact, which takes the strain. The learned potential PET-MAD chose each cell's endings and arrangement. Our DFT code then relaxed all but the semiconductor's middle in r²SCAN (PAW, 480 eV). A barrier joins r²SCAN's Fermi level to the bulk's HSE06 band edges through the electrostatic potential in that middle, with spin–orbit coupling in the valence edge. It and the interface energy are means of the cell's two interfaces. The interface energy is against the bulk semiconductor and the strained contact, whose strain energy is the learned potential's, at the chemical potentials given, which are in the middle of any range that is left free, and against the pure element for any added atoms. That with no reservoir has each cell at the potentials that favour it least, of those that the two crystals allow. A relaxation has settled once its forces are under 0.12 eV/Å and the next step promises under 0.03 eV, or once they are under 0.35 eV/Å and two steps have gained under 0.03 eV.", "check_against_measurements": {"summary": "This method failed its comparison with measurements on such contacts. Against 47 published barriers of cleanly laid contacts on III–V crystals, nearly all pure metals and two on an antimony-covered face, it was 0.30 eV off (root mean square), and 0.19 eV too low on average. The difference between two contacts on one crystal was 0.22 eV off, which is worse than the 0.17 eV of predicting none, though the difference between two semiconductors under one metal did beat that. These compounds, the ordered alloys and interface energies are unchecked. So these values are this method's, and aren't known to be a real contact's.", "properties": {}}, "notes": ["arsenic's chemical potential is against its layers as r²SCAN relaxed them, which lie much further apart than in grey arsenic", "every interface is clean and at 0 K; the search lets the outer 3 to 4 Å of each crystal mix, which for a reactive metal can take up most or all of the contact, as that may be only 11 Å thick", "the search is short and can miss the lowest arrangement, and the barriers have no image lowering or band bending", "the k-mesh is shifted to leave out the zone's centre, so states at a band's very edge aren't sampled; a negative barrier means that the Fermi level lies in the band, and its size is rough", "VASP supplied the band edges' small steps from the k-mesh to the true extrema, and the spin–orbit shift"], "caution": "Some of these results are doubtful; see the notes after them.", "electron_barrier_eV": 1.23, "hole_barrier_eV": 0.53, "hse06_band_gap_eV": 1.76, "interface_energy_J_per_m2": 0.39, "interface_energy_with_no_reservoir_J_per_m2": 0.64, "values_are": "means over the cells", "cells_without_a_result": 0, "barrier_standard_error_eV": 0.1, "barrier_standard_error_is": "from the 0.14 eV by which such a contact's cells usually scatter", "chemical_potentials_against_the_elements_eV": {"B": -0.1, "As": -0.1, "Ti": -0.79, "Pd": -0.52}, "cells": [{"contact_face": "(100)", "contact_strains_percent": [4.1, 2.0], "area_angstrom2": 45.8, "formula": "As36B32Pd28Ti16", "electron_barrier_eV": 1.32, "hole_barrier_eV": 0.45, "interface_energy_J_per_m2": 0.19, "k_mesh": [4, 4, 1], "largest_force_eV_per_angstrom": 0.041, "relaxation_settled": true, "thickest_mixed_layer_angstrom": 0.0, "contact_atoms": 44, "contact_atoms_over_3.6_angstrom_from_the_semiconductors": 32, "structure_from_the_learned_potential": {"lattice_angstrom": [[6.769, 0.0, 0.0], [0.0, 6.769, 0.0], [1.666, -1.713, 36.616]], "species": ["Pd", "Pd", "Pd", "Pd", "Ti", "Ti", "Ti", "Ti", "Pd", "Pd", "Pd", "Pd", "As", "As", "As", "As", "B", "B", "B", "B", "As", "As", "As", "As", "B", "B", "B", "B", "As", "As", "As", "As", "B", "B", "B", "B", "As", "As", "As", "As", "B", "B", "B", "B", "As", "As", "As", "As", "B", "B", "B", "B", "As", "As", "As", "As", "B", "B", "B", "B", "As", "As", "As", "As", "B", "B", "B", "B", "As", "As", "As", "As", "B", "B", "B", "B", "As", "As", "As", "As", "Pd", "Pd", "Pd", "Pd", "Ti", "Ti", "Ti", "Ti", "Pd", "Pd", "Pd", "Pd", "Pd", "Pd", "Pd", "Pd", "Ti", "Ti", "Ti", "Ti", "Pd", "Pd", "Pd", "Pd", "Ti", "Ti", "Ti", "Ti", "Pd", "Pd", "Pd", "Pd"], "cartesian_positions_angstrom": [[3.306, 3.386, -13.462], [3.509, 0.01, -13.462], [0.119, 3.538, -13.457], [6.7, 6.628, -13.457], [5.123, 1.734, -12.294], [1.69, 1.656, -12.292], [5.074, 5.051, -12.102], [1.748, 5.104, -12.099], [3.382, 3.195, -10.776], [0.036, 3.2, -10.773], [3.421, 0.187, -10.776], [6.763, 0.18, -10.773], [3.386, 5.076, -9.1], [6.771, 5.076, -9.091], [6.768, 1.691, -8.876], [3.385, 1.692, -8.874], [1.694, 5.08, -7.85], [5.077, 5.077, -7.851], [5.076, 1.695, -7.714], [1.692, 1.692, -7.716], [1.693, 3.413, -6.585], [1.693, 6.744, -6.583], [5.077, 6.743, -6.584], [5.077, 3.414, -6.583], [3.384, 3.402, -5.384], [3.385, 6.755, -5.384], [0.001, 3.402, -5.385], [-0.0, 6.754, -5.385], [3.385, 5.079, -4.179], [3.385, 1.694, -4.198], [0.0, 5.079, -4.179], [0.001, 1.694, -4.199], [5.077, 1.692, -2.992], [5.077, 5.077, -2.992], [1.692, 1.692, -2.992], [1.692, 5.077, -2.992], [5.077, 3.384, -1.795], [5.077, 6.769, -1.795], [1.692, 3.384, -1.795], [1.692, 6.769, -1.795], [0.0, 6.769, -0.598], [0.0, 3.384, -0.598], [3.384, 6.769, -0.598], [3.384, 3.384, -0.598], [0.0, 1.692, 0.598], [0.0, 5.077, 0.598], [3.384, 1.692, 0.598], [3.384, 5.077, 0.598], [1.692, 5.077, 1.795], [1.692, 1.692, 1.795], [5.077, 5.077, 1.795], [5.077, 1.692, 1.795], [1.692, 6.769, 2.992], [1.692, 3.384, 2.992], [5.077, 6.769, 2.992], [5.077, 3.384, 2.992], [3.384, 3.383, 4.18], [3.384, 6.767, 4.18], [-0.001, 3.383, 4.194], [-0.0, 6.767, 4.194], [3.384, 5.075, 5.371], [3.384, 1.691, 5.371], [0.0, 5.075, 5.397], [0.0, 1.691, 5.396], [1.71, 1.689, 6.581], [5.058, 1.689, 6.58], [5.058, 5.074, 6.58], [1.709, 5.073, 6.581], [1.719, 6.766, 7.778], [5.047, 3.382, 7.778], [1.719, 3.381, 7.78], [5.048, 6.766, 7.78], [6.765, 3.38, 8.91], [6.769, 6.765, 8.91], [3.381, 6.763, 9.046], [3.384, 3.38, 9.046], [6.767, 5.073, 10.069], [6.767, 1.689, 10.072], [3.382, 1.687, 10.284], [3.382, 5.072, 10.292], [5.254, 1.664, 11.971], [1.511, 1.71, 11.971], [1.504, 5.051, 11.973], [5.261, 5.096, 11.974], [3.352, 6.738, 13.298], [3.405, 3.408, 13.296], [6.724, 3.357, 13.485], [0.034, 0.017, 13.488], [4.923, 1.598, 14.654], [1.831, 1.784, 14.655], [1.685, 4.973, 14.659], [5.07, 5.174, 14.659], [3.49, 3.463, 16.164], [0.087, 0.086, 16.14], [6.669, 3.292, 16.141], [3.266, 6.685, 16.163], [4.998, 1.61, 17.379], [1.622, 4.996, 17.38], [5.136, 5.143, 17.381], [1.76, 1.759, 17.381], [6.58, 3.198, 18.903], [3.208, 6.57, 18.908], [3.553, 3.546, 18.907], [0.176, 0.166, 18.905], [5.15, 5.125, 20.43], [1.766, 1.75, 20.429], [5.0, 1.61, 20.428], [1.613, 4.986, 20.43], [6.683, 3.256, 21.651], [3.288, 6.658, 21.67], [3.466, 3.483, 21.651], [0.091, 0.081, 21.67]]}, "structure_relaxed_in_r2scan": {"lattice_angstrom": [[6.769, 0.0, 0.0], [0.0, 6.769, 0.0], [1.666, -1.71, 36.636]], "species": ["Pd", "Pd", "Pd", "Pd", "Ti", "Ti", "Ti", "Ti", "Pd", "Pd", "Pd", "Pd", "As", "As", "As", "As", "B", "B", "B", "B", "As", "As", "As", "As", "B", "B", "B", "B", "As", "As", "As", "As", "B", "B", "B", "B", "As", "As", "As", "As", "B", "B", "B", "B", "As", "As", "As", "As", "B", "B", "B", "B", "As", "As", "As", "As", "B", "B", "B", "B", "As", "As", "As", "As", "B", "B", "B", "B", "As", "As", "As", "As", "B", "B", "B", "B", "As", "As", "As", "As", "Pd", "Pd", "Pd", "Pd", "Ti", "Ti", "Ti", "Ti", "Pd", "Pd", "Pd", "Pd", "Pd", "Pd", "Pd", "Pd", "Ti", "Ti", "Ti", "Ti", "Pd", "Pd", "Pd", "Pd", "Ti", "Ti", "Ti", "Ti", "Pd", "Pd", "Pd", "Pd"], "cartesian_positions_angstrom": [[3.313, 3.358, -13.48], [3.503, 0.032, -13.48], [0.11, 3.501, -13.472], [6.704, 6.659, -13.473], [5.125, 1.739, -12.322], [1.685, 1.653, -12.322], [5.067, 5.047, -12.178], [1.749, 5.114, -12.18], [3.381, 3.192, -10.784], [0.036, 3.207, -10.78], [3.419, 0.196, -10.784], [6.764, 0.18, -10.78], [3.385, 5.078, -9.094], [6.769, 5.078, -9.082], [6.77, 1.694, -8.89], [3.386, 1.694, -8.885], [1.694, 5.079, -7.855], [5.076, 5.077, -7.855], [5.078, 1.695, -7.728], [1.692, 1.693, -7.728], [1.693, 3.414, -6.587], [1.693, 6.742, -6.585], [5.077, 6.742, -6.586], [5.077, 3.415, -6.585], [3.385, 3.401, -5.385], [3.385, 6.754, -5.385], [0.001, 3.402, -5.386], [0.0, 6.753, -5.386], [3.385, 5.077, -4.181], [3.385, 1.693, -4.2], [0.0, 5.077, -4.181], [0.0, 1.693, -4.201], [5.077, 1.692, -2.992], [5.077, 5.077, -2.992], [1.692, 1.692, -2.992], [1.692, 5.077, -2.992], [5.077, 3.384, -1.795], [5.077, 6.769, -1.795], [1.692, 3.384, -1.795], [1.692, 6.769, -1.795], [0.0, 6.769, -0.598], [0.0, 3.384, -0.598], [3.384, 6.769, -0.598], [3.384, 3.384, -0.598], [0.0, 1.692, 0.598], [0.0, 5.077, 0.598], [3.384, 1.692, 0.598], [3.384, 5.077, 0.598], [1.692, 5.077, 1.795], [1.692, 1.692, 1.795], [5.077, 5.077, 1.795], [5.077, 1.692, 1.795], [1.692, 6.769, 2.992], [1.692, 3.384, 2.992], [5.077, 6.769, 2.992], [5.077, 3.384, 2.992], [3.384, 3.384, 4.182], [3.384, 6.768, 4.182], [-0.0, 3.383, 4.196], [-0.0, 6.769, 4.196], [3.383, 5.076, 5.373], [3.383, 1.691, 5.374], [-0.001, 5.076, 5.399], [-0.001, 1.691, 5.401], [1.709, 1.691, 6.581], [5.057, 1.691, 6.582], [5.058, 5.076, 6.58], [1.708, 5.075, 6.58], [1.72, 6.767, 7.78], [5.045, 3.384, 7.78], [1.72, 3.384, 7.781], [5.045, 6.767, 7.782], [6.765, 3.382, 8.921], [6.768, 6.768, 8.921], [3.381, 6.766, 9.051], [3.383, 3.384, 9.051], [6.766, 5.075, 10.078], [6.766, 1.69, 10.083], [3.381, 1.69, 10.276], [3.381, 5.075, 10.288], [5.251, 1.668, 11.972], [1.511, 1.71, 11.973], [1.495, 5.054, 11.976], [5.267, 5.094, 11.976], [3.345, 6.732, 13.368], [3.413, 3.413, 13.37], [6.72, 3.353, 13.512], [0.038, 0.024, 13.511], [4.958, 1.599, 14.663], [1.8, 1.776, 14.663], [1.657, 4.977, 14.67], [5.1, 5.168, 14.671], [3.481, 3.453, 16.169], [0.08, 0.074, 16.163], [6.675, 3.301, 16.164], [3.276, 6.692, 16.168], [5.011, 1.624, 17.404], [1.643, 5.015, 17.398], [5.114, 5.129, 17.402], [1.746, 1.746, 17.402], [6.585, 3.201, 18.914], [3.206, 6.581, 18.91], [3.548, 3.543, 18.912], [0.179, 0.174, 18.912], [5.131, 5.105, 20.423], [1.748, 1.738, 20.423], [5.018, 1.635, 20.425], [1.627, 5.003, 20.418], [6.693, 3.269, 21.656], [3.302, 6.668, 21.661], [3.454, 3.472, 21.655], [0.076, 0.071, 21.661]]}}, {"contact_face": "(001)", "contact_strains_percent": [2.0, 0.5], "area_angstrom2": 68.7, "formula": "As54B48Pd36Ti24", "electron_barrier_eV": 1.14, "hole_barrier_eV": 0.62, "interface_energy_J_per_m2": 0.58, "k_mesh": [4, 4, 1], "largest_force_eV_per_angstrom": 0.081, "relaxation_settled": true, "thickest_mixed_layer_angstrom": 0.0, "contact_atoms": 60, "contact_atoms_over_3.6_angstrom_from_the_semiconductors": 40, "structure_from_the_learned_potential": {"lattice_angstrom": [[3.384, 6.769, 0.0], [-6.769, 6.769, 0.0], [1.567, -2.437, 34.599]], "species": ["Ti", "Ti", "Ti", "Ti", "Pd", "Pd", "Pd", "Pd", "Pd", "Pd", "Pd", "Pd", "Pd", "Pd", "Ti", "Ti", "Ti", "Ti", "Pd", "Pd", "As", "As", "As", "As", "As", "As", "B", "B", "B", "B", "B", "B", "As", "As", "As", "As", "As", "As", "B", "B", "B", "B", "B", "B", "As", "As", "As", "As", "As", "As", "B", "B", "B", "B", "B", "B", "As", "As", "As", "As", "As", "As", "B", "B", "B", "B", "B", "B", "As", "As", "As", "As", "As", "As", "B", "B", "B", "B", "B", "B", "As", "As", "As", "As", "As", "As", "B", "B", "B", "B", "B", "B", "As", "As", "As", "As", "As", "As", "B", "B", "B", "B", "B", "B", "As", "As", "As", "As", "As", "As", "B", "B", "B", "B", "B", "B", "As", "As", "As", "As", "As", "As", "Pd", "Pd", "Ti", "Ti", "Ti", "Ti", "Pd", "Pd", "Pd", "Pd", "Pd", "Pd", "Pd", "Pd", "Pd", "Pd", "Ti", "Ti", "Ti", "Ti", "Ti", "Ti", "Ti", "Ti", "Pd", "Pd", "Pd", "Pd", "Pd", "Pd", "Ti", "Ti", "Pd", "Pd", "Ti", "Ti", "Pd", "Pd", "Pd", "Pd"], "cartesian_positions_angstrom": [[-3.23, 13.298, -13.362], [0.154, 9.914, -13.362], [-0.989, 5.369, -13.297], [-4.373, 8.754, -13.297], [-0.394, 2.491, -13.216], [1.605, 4.47, -13.3], [-3.778, 5.876, -13.216], [-1.78, 7.854, -13.3], [1.005, 7.279, -13.204], [-2.38, 10.663, -13.204], [-2.206, 4.303, -11.317], [-5.59, 7.688, -11.317], [2.442, 5.858, -11.118], [-0.943, 9.243, -11.118], [0.528, 3.703, -10.986], [-2.856, 7.087, -10.986], [1.74, 8.338, -10.91], [-1.644, 11.722, -10.91], [-3.674, 9.847, -10.863], [-0.29, 6.462, -10.863], [-3.316, 5.33, -9.009], [0.068, 1.945, -9.009], [-3.447, 11.656, -8.998], [-0.062, 8.271, -8.998], [-0.009, 4.977, -8.898], [-3.393, 8.362, -8.898], [-5.068, 5.087, -7.847], [-1.683, 1.702, -7.847], [-5.081, 8.471, -7.742], [-1.697, 5.087, -7.741], [1.7, 5.064, -7.739], [-1.684, 8.45, -7.738], [1.72, 6.783, -6.605], [-1.665, 10.168, -6.605], [-1.72, 3.377, -6.592], [-5.105, 6.762, -6.592], [1.695, 3.383, -6.536], [-1.689, 6.768, -6.536], [-6.773, 6.768, -5.379], [-0.013, 3.38, -5.383], [0.019, 6.777, -5.386], [-3.388, 3.384, -5.379], [-3.397, 6.765, -5.384], [-3.365, 10.161, -5.386], [-0.001, 1.691, -4.187], [0.001, 5.079, -4.192], [0.002, 8.464, -4.186], [-3.386, 5.076, -4.187], [-3.383, 8.464, -4.192], [-3.383, 11.848, -4.186], [-5.077, 5.077, -2.992], [-5.077, 8.461, -2.992], [1.692, 5.077, -2.992], [-1.692, 1.692, -2.992], [-1.692, 5.077, -2.992], [-1.692, 8.461, -2.992], [-5.077, 6.769, -1.795], [-5.077, 10.154, -1.795], [1.692, 6.769, -1.795], [-1.692, 3.384, -1.795], [-1.692, 6.769, -1.795], [-1.692, 10.154, -1.795], [-3.384, 3.384, -0.598], [-3.384, 6.769, -0.598], [-3.384, 10.154, -0.598], [-6.769, 6.769, -0.598], [0.0, 3.384, -0.598], [0.0, 6.769, -0.598], [-3.384, 5.077, 0.598], [-3.384, 8.461, 0.598], [-3.384, 11.846, 0.598], [0.0, 1.692, 0.598], [0.0, 5.077, 0.598], [0.0, 8.461, 0.598], [-1.692, 1.692, 1.795], [-1.692, 5.077, 1.795], [-1.692, 8.461, 1.795], [-5.077, 5.077, 1.795], [-5.077, 8.461, 1.795], [1.692, 5.077, 1.795], [-1.692, 3.384, 2.992], [-1.692, 6.769, 2.992], [-1.692, 10.154, 2.992], [-5.077, 6.769, 2.992], [-5.077, 10.154, 2.992], [1.692, 6.769, 2.992], [-6.773, 6.766, 4.189], [-0.001, 3.383, 4.185], [0.003, 6.768, 4.188], [-3.388, 3.382, 4.189], [-3.386, 6.768, 4.185], [-3.382, 10.152, 4.188], [0.001, 1.693, 5.381], [-0.001, 5.074, 5.381], [-0.001, 8.459, 5.388], [-3.383, 5.078, 5.381], [-3.386, 8.458, 5.382], [-3.386, 11.843, 5.388], [-5.077, 8.461, 6.576], [-1.692, 5.077, 6.576], [-1.687, 1.704, 6.579], [-5.072, 5.088, 6.579], [-1.7, 8.44, 6.582], [1.684, 5.055, 6.583], [-1.692, 10.151, 7.73], [1.693, 6.766, 7.73], [-5.068, 6.793, 7.79], [-1.684, 3.409, 7.79], [1.678, 3.356, 7.799], [-1.707, 6.741, 7.799], [-3.375, 10.148, 8.931], [0.009, 6.763, 8.931], [3.372, 6.769, 8.934], [-0.013, 10.153, 8.934], [-3.392, 6.758, 9.047], [-0.007, 3.373, 9.047], [0.089, 8.469, 10.091], [-3.295, 11.853, 10.091], [-3.194, 8.528, 10.19], [0.191, 5.144, 10.19], [-0.243, 1.614, 10.205], [-3.627, 4.999, 10.205], [-1.391, 8.748, 12.066], [1.994, 5.363, 12.065], [0.12, 3.325, 12.086], [-3.264, 6.709, 12.086], [-2.01, 11.298, 12.162], [1.375, 7.913, 12.162], [-4.184, 9.395, 12.306], [-0.799, 6.011, 12.306], [-6.011, 7.28, 12.518], [-2.627, 3.896, 12.518], [-2.181, 7.42, 14.396], [1.203, 4.035, 14.396], [-0.874, 2.147, 14.377], [-4.258, 5.532, 14.377], [-2.752, 10.208, 14.476], [0.632, 6.824, 14.476], [-3.608, 12.742, 14.489], [-0.224, 9.357, 14.489], [-4.767, 8.231, 14.554], [-1.382, 4.846, 14.554], [0.523, 2.932, 16.759], [-2.861, 6.317, 16.759], [1.736, 7.501, 16.761], [-1.648, 10.886, 16.761], [-0.81, 8.204, 16.744], [2.575, 4.82, 16.744], [-0.191, 5.436, 16.761], [-3.575, 8.821, 16.762], [-2.164, 3.397, 16.74], [-5.548, 6.781, 16.74], [-0.162, 9.354, 19.027], [3.222, 5.97, 19.027], [1.181, 4.078, 19.042], [-2.204, 7.462, 19.042], [-1.367, 4.796, 19.02], [-4.752, 8.181, 19.02], [0.562, 6.848, 19.018], [-2.822, 10.233, 19.018], [-0.863, 2.129, 19.04], [-4.248, 5.514, 19.04]]}, "structure_relaxed_in_r2scan": {"lattice_angstrom": [[3.384, 6.769, 0.0], [-6.769, 6.769, 0.0], [1.483, -2.351, 34.585]], "species": ["Ti", "Ti", "Ti", "Ti", "Pd", "Pd", "Pd", "Pd", "Pd", "Pd", "Pd", "Pd", "Pd", "Pd", "Ti", "Ti", "Ti", "Ti", "Pd", "Pd", "As", "As", "As", "As", "As", "As", "B", "B", "B", "B", "B", "B", "As", "As", "As", "As", "As", "As", "B", "B", "B", "B", "B", "B", "As", "As", "As", "As", "As", "As", "B", "B", "B", "B", "B", "B", "As", "As", "As", "As", "As", "As", "B", "B", "B", "B", "B", "B", "As", "As", "As", "As", "As", "As", "B", "B", "B", "B", "B", "B", "As", "As", "As", "As", "As", "As", "B", "B", "B", "B", "B", "B", "As", "As", "As", "As", "As", "As", "B", "B", "B", "B", "B", "B", "As", "As", "As", "As", "As", "As", "B", "B", "B", "B", "B", "B", "As", "As", "As", "As", "As", "As", "Pd", "Pd", "Ti", "Ti", "Ti", "Ti", "Pd", "Pd", "Pd", "Pd", "Pd", "Pd", "Pd", "Pd", "Pd", "Pd", "Ti", "Ti", "Ti", "Ti", "Ti", "Ti", "Ti", "Ti", "Pd", "Pd", "Pd", "Pd", "Pd", "Pd", "Ti", "Ti", "Pd", "Pd", "Ti", "Ti", "Pd", "Pd", "Pd", "Pd"], "cartesian_positions_angstrom": [[-3.198, 13.248, -13.342], [0.186, 9.864, -13.342], [-0.971, 5.351, -13.287], [-4.355, 8.735, -13.287], [-0.33, 2.408, -13.275], [1.595, 4.439, -13.28], [-3.715, 5.793, -13.275], [-1.789, 7.824, -13.28], [1.045, 7.257, -13.205], [-2.339, 10.642, -13.205], [-2.195, 4.316, -11.318], [-5.58, 7.7, -11.318], [2.436, 5.868, -11.099], [-0.949, 9.252, -11.099], [0.493, 3.71, -11.005], [-2.891, 7.094, -11.005], [1.749, 8.36, -10.94], [-1.635, 11.744, -10.94], [-3.688, 9.887, -10.853], [-0.303, 6.502, -10.853], [-3.332, 5.282, -9.023], [0.053, 1.897, -9.023], [-3.447, 11.672, -8.989], [-0.062, 8.287, -8.989], [0.001, 5.021, -8.909], [-3.384, 8.405, -8.909], [-5.07, 5.086, -7.851], [-1.685, 1.702, -7.851], [-5.083, 8.476, -7.758], [-1.698, 5.092, -7.757], [1.691, 5.078, -7.735], [-1.694, 8.462, -7.735], [1.718, 6.786, -6.594], [-1.667, 10.17, -6.594], [-1.724, 3.381, -6.597], [-5.109, 6.766, -6.598], [1.686, 3.385, -6.546], [-1.699, 6.769, -6.546], [-6.772, 6.775, -5.374], [-0.019, 3.381, -5.384], [0.012, 6.776, -5.385], [-3.388, 3.39, -5.374], [-3.404, 6.765, -5.383], [-3.372, 10.161, -5.385], [-0.003, 1.695, -4.182], [-0.001, 5.079, -4.19], [0.001, 8.464, -4.185], [-3.388, 5.079, -4.182], [-3.386, 8.463, -4.19], [-3.384, 11.848, -4.185], [-5.077, 5.077, -2.992], [-5.077, 8.461, -2.992], [1.692, 5.077, -2.992], [-1.692, 1.692, -2.992], [-1.692, 5.077, -2.992], [-1.692, 8.461, -2.992], [-5.077, 6.769, -1.795], [-5.077, 10.154, -1.795], [1.692, 6.769, -1.795], [-1.692, 3.384, -1.795], [-1.692, 6.769, -1.795], [-1.692, 10.154, -1.795], [-3.384, 3.384, -0.598], [-3.384, 6.769, -0.598], [-3.384, 10.154, -0.598], [-6.769, 6.769, -0.598], [0.0, 3.384, -0.598], [0.0, 6.769, -0.598], [-3.384, 5.077, 0.598], [-3.384, 8.461, 0.598], [-3.384, 11.846, 0.598], [0.0, 1.692, 0.598], [0.0, 5.077, 0.598], [0.0, 8.461, 0.598], [-1.692, 1.692, 1.795], [-1.692, 5.077, 1.795], [-1.692, 8.461, 1.795], [-5.077, 5.077, 1.795], [-5.077, 8.461, 1.795], [1.692, 5.077, 1.795], [-1.692, 3.384, 2.992], [-1.692, 6.769, 2.992], [-1.692, 10.154, 2.992], [-5.077, 6.769, 2.992], [-5.077, 10.154, 2.992], [1.692, 6.769, 2.992], [-6.774, 6.768, 4.187], [0.0, 3.385, 4.183], [0.003, 6.769, 4.188], [-3.389, 3.384, 4.187], [-3.384, 6.77, 4.183], [-3.381, 10.153, 4.188], [-0.002, 1.694, 5.377], [-0.001, 5.074, 5.38], [-0.002, 8.462, 5.386], [-3.386, 5.078, 5.377], [-3.386, 8.459, 5.381], [-3.386, 11.846, 5.386], [-5.08, 8.458, 6.57], [-1.696, 5.074, 6.57], [-1.687, 1.709, 6.577], [-5.072, 5.093, 6.576], [-1.699, 8.446, 6.582], [1.685, 5.062, 6.582], [-1.692, 10.162, 7.741], [1.693, 6.777, 7.741], [-5.068, 6.791, 7.794], [-1.683, 3.407, 7.794], [1.677, 3.353, 7.786], [-1.708, 6.738, 7.786], [-3.386, 10.154, 8.929], [-0.002, 6.769, 8.929], [3.372, 6.768, 8.948], [-0.012, 10.153, 8.948], [-3.386, 6.754, 9.047], [-0.001, 3.369, 9.047], [0.033, 8.461, 10.102], [-3.351, 11.846, 10.102], [-3.204, 8.521, 10.178], [0.18, 5.136, 10.178], [-0.171, 1.618, 10.224], [-3.555, 5.003, 10.224], [-1.413, 8.747, 12.076], [1.972, 5.362, 12.076], [0.131, 3.322, 12.084], [-3.254, 6.707, 12.084], [-2.011, 11.3, 12.152], [1.373, 7.916, 12.152], [-4.167, 9.394, 12.3], [-0.783, 6.009, 12.3], [-5.981, 7.231, 12.539], [-2.596, 3.847, 12.539], [-2.17, 7.382, 14.397], [1.215, 3.998, 14.397], [-0.846, 2.138, 14.41], [-4.23, 5.522, 14.41], [-2.718, 10.214, 14.472], [0.667, 6.829, 14.472], [-3.598, 12.735, 14.49], [-0.214, 9.35, 14.49], [-4.729, 8.224, 14.539], [-1.344, 4.839, 14.539], [0.503, 2.956, 16.763], [-2.881, 6.34, 16.763], [1.708, 7.519, 16.761], [-1.676, 10.904, 16.761], [-0.825, 8.237, 16.734], [2.56, 4.852, 16.734], [-0.222, 5.444, 16.756], [-3.606, 8.828, 16.756], [-2.19, 3.419, 16.744], [-5.575, 6.804, 16.744], [-0.156, 9.341, 19.023], [3.228, 5.956, 19.023], [1.186, 4.06, 19.029], [-2.198, 7.445, 19.029], [-1.359, 4.79, 19.023], [-4.743, 8.175, 19.023], [0.591, 6.845, 19.006], [-2.794, 10.229, 19.006], [-0.859, 2.13, 19.029], [-4.243, 5.514, 19.029]]}}], "notes_on_the_results": {"notes": ["in cells 1 and 2 the two interfaces together are rich in the semiconductor's anions, as the search could choose among a face's endings and add atoms; a real contact with fewer to draw on could have another barrier", "the search could add or remove atoms at the chemical potentials given, as if from a reservoir, and the interface energy includes what that gained; had the two crystals been their only source, with pure elements left over, the same cells would give 0.64 J/m², or less if those elements reacted in turn"]}, "run_times": ["structure search with the learned potential PET-MAD, 2 runs (112 to 162 atoms): 893 to 903 s each on 16 vCPUs (AMD EPYC).", "r²SCAN relaxation in our DFT code, 2 runs (112 to 162 atoms): 86 to 201 s each on 16 vCPUs (Intel Xeon).", "r²SCAN single point in our DFT code (112 atoms): 614 s on 16 vCPUs (Intel Xeon).", "r²SCAN single point in our DFT code (162 atoms): 516 s on 16 vCPUs (Intel Xeon)."]}